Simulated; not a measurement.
{"formula": "SrAg2InF8", "space_group": "P-1", "property": "magnetic ordering temperature, exchange couplings and magnons", "method": {"name": "r²SCAN fit to collinear orders' energies, with a classical Monte Carlo", "program": "The DFT code and UppASD 6.0.2", "known_error": "Our tests had too few crystals with such spins to give its error."}, "notes": ["These values belong to the calculated collinear order, which may well not be the real one, and another order would have others.", "The couplings are from the energies of collinear orders, with the relaxed crystal held. 22 runs were made, in cells of up to 24 atoms. The k-meshes have 120 to 240 points.", "The Curie–Weiss temperature is much rougher than an ordering temperature, and can have the wrong sign where couplings compete.", "A coupling's neighbours are the number of such pairs that an atom of its first site has, on average.", "The model lacks the coupling between spins two steps apart along a row of neighbours that repeats every 4.14 Å. Where other fits of ours had such a coupling, it made 23 of 149 otherwise stable orders unstable, so a spiral isn't ruled out for the crystal.", "With the same couplings, quantum spins S would have mean-field and Curie–Weiss temperatures (S + 1)/S times as large as these classical ones.", "The remaining notes are on the crystal's structure and ground state.", "r²SCAN can choose the wrong magnetic order, or give one to a crystal that really has none."], "caution": "Some of these results are doubtful; see the notes after them.", "values": {"curie_temperature_K": null, "mean_field_temperature_K": 189, "curie_weiss_temperature_K": 189, "model_keeps_the_order": true, "magnon_bandwidth_meV": 390, "mean_spins_with_what_they_induce_μB": {"Ag": 0.5}, "chief_couplings": [{"pair": "Ag–Ag", "distance_Å": 3.69, "neighbours": 1, "J_meV": 4.8}, {"pair": "Ag–Ag", "distance_Å": 3.83, "neighbours": 1, "J_meV": 44.0}]}, "structure": {"cell": {"a": 4.141, "b": 5.489, "c": 7.517, "alpha": 92.87, "beta": 89.76, "gamma": 93.33}, "sites": [["Ag", "2i", 0.488, 0.4968, 0.745], ["Sr", "1a", 0, 0, 0], ["In", "1b", 0, 0, 0.5], ["F", "2i", 0.05, 0.768, 0.2709], ["F", "2i", 0.0448, 0.7641, 0.7097], ["F", "2i", 0.4474, 0.2256, 0.5114], ["F", "2i", 0.5019, 0.2602, 0.0127]], "relaxed_in": "r²SCAN", "starting_structure": "a calculated one from the Alexandria database"}, "ground_state": {"method": "r²SCAN", "program": "dft", "energy_above_hull_meV_per_atom": 52, "magnetic_order": "ferromagnetic", "kind_of_order_is_decided_in_this_method": false}, "notes_on_the_results": {"notes": ["They are fitted to E = −Σ J e·e over pairs of unit vectors, so a positive J favours parallel spins. There are 7 couplings, out to 6.4 Å, which take in those of longer bonds. Of the couplings, 5 are too small to tell from none, and taken as none. The fit has no separate term for 2 bonds within that reach, the shortest at 5.61 Å, so their couplings are either missing or taken in by others. The fit misses the energies by 2.1 meV per spin, where those energies span 51 meV per spin. So large a misfit could hide weak couplings that matter, so the results are rough. In this method it is a metal, whose couplings can reach much further than these cells show, so the fit is rougher than an insulator's. Divalent silver is like divalent copper, for which KCuF₃ came out over four times too warm, and it has hardly been tested here.", "All of one atom's couplings add up to: Ag +48.8 meV.", "In the model this order is stable against every small turn, so no spiral, canting or other order lies lower.", "In a classical Monte Carlo (UppASD) it orders at 4.1 K, against 189 K in mean field. Its couplings of over a twentieth of the strongest join the spins only into chains. The Monte Carlo's figure then rests on what little holds the order together, and on the shape of the sample that was simulated, so it isn't given as a value. Whether and where the real crystal orders would also depend on quantum fluctuations and on the anisotropy, which is left out.", "The magnons are from linear spin-wave theory without anisotropy, and some spins twist almost freely, at least in one direction, so no stiffness is given for the long waves. The higher magnons would be broadened by the electrons' spin flips. The model holds these small moments at a fixed size, so its magnons may be far off.", "The remaining notes are on the crystal's structure and ground state.", "The magnetic order is undecided, since the lowest states are too close to rank with confidence.", "Without a U, the gap in r²SCAN of a compound with moments on an open d shell can be several times too narrow."]}, "run_times": {"this_property": ["r²SCAN single point, 22 runs (spin-polarised): from 17 s (12 atoms, 240 k-points) to 36 s (24 atoms, 126 k-points) on 16 vCPUs (AMD EPYC), summing to 8.9 min.", "UppASD, classical Heisenberg Monte Carlo temperature scan with the model's ground state and spin waves (2 spins and 2 couplings per cell, supercells of some thousands of spins): 27 s on 16 vCPUs (AMD EPYC).", "Together these used 2.5 vCPU-hours."]}}